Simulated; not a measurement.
{"formula": "LiSeF5", "space_group": "Cc", "property": "point defect", "of": {"defect": "Co on Li's site"}, "method": {"name": "r²SCAN supercell at one k-point, searched from several starting structures in PBEsol, corrected for its size, and set against HSE06's band edges", "program": "VASP 6.6.1, with our DFT code for the band edges and the permittivity, and pydefect 0.10.1 for the correction", "known_error": "Twenty-nine levels of Ti to Cu, nearly all in tetrahedral semiconductors, were 0.2 eV from measured ones on average, but both in gaps of over 3.5 eV were 0.8 too high; formation energies were 0.5 eV off for Schottky and Frenkel pairs, nearly all in halides, and a like calculation of neutral oxygen vacancies was 0.8 eV off."}, "notes": ["Charges from +4 to −2 were calculated, in a supercell of 70 atoms whose images lie 9.8 Å apart. There, at one mean-value k-point, away from Γ, VASP relaxed 39 defect structures with PBEsol, and then, with r²SCAN, the best at each charge that the defect held. A relaxation stops, often at its first step in the second functional, once it is predicted to gain under 4 meV more in the first or 8 meV in the second, and that gain is counted. One that runs out of steps may have up to 50 meV left. The size correction (after Kumagai and Oba) uses a static permittivity of 3.4 to 6.6 by axis.", "Only the nearest neighbours are listed, so longer bonds may be left out.", "The remaining notes are on the crystal's structure and ground state.", "The gap of a halide in r²SCAN is typically 25 to 35% too narrow, by our tests."], "caution": "Some of these results are doubtful; see the notes after them.", "structure": {"cell": {"a": 8.837, "b": 6.774, "c": 7.077, "beta": 112.14}, "sites": [["Li", "4a", 0, 0.156, 0], ["Se", "4a", 0.224, 0.2759, 0.724], ["F", "4a", 0.0928, 0.3332, 0.8723], ["F", "4a", 0.1459, 0.0149, 0.6926], ["F", "4a", 0.3274, 0.4807, 0.3039], ["F", "4a", 0.3883, 0.2027, 0.6329], ["F", "4a", 0.3586, 0.1935, 0.9544]], "relaxed_in": "r²SCAN", "starting_structure": "a calculated one from the Alexandria database"}, "values": {"stable_charges": null, "transition_levels": null, "formation_energy_with_fermi_level_at_valence_band_top_eV": null, "formation_energy_with_fermi_level_in_mid_gap_eV": null}, "ground_state": {"method": "r²SCAN", "program": "our DFT code", "energy_above_hull_meV_per_atom": 14, "magnetic_order": "none"}, "notes_on_the_results": {"notes": ["The band edges are HSE06's, by our DFT code, 7.2 eV apart. Aligned by the mean electrostatic potential, HSE06's valence-band top lies 0.70 eV below r²SCAN's, and its conduction-band bottom 0.48 eV above r²SCAN's, whose gap is 5.97 eV with the supercell's settings. Unless it is said below, a deep level stays put while those edges move, so its depth changes by that edge's shift.", "The defect's levels aren't settled, since at a charge of +4 and +1 a run didn't finish or didn't settle, and at a charge of +3, 0, −1 and −2 the whole cell rearranged.", "The study goes on without counting those runs of the defect, so none of the numbers below is settled. That leaves no calculated state at a charge of +3, −1 and −2, though one there may be stable. It may lie far lower, so any formation energy below may be far too high, and any charge beyond those that were calculated is a guess. As the Fermi level rises through the gap, the defect's charge goes from +2 to +1, then 0. (+2/+1) lies 1.34 eV above the valence-band top and 5.82 eV below the conduction-band bottom. (+1/0) lies 5.11 eV above the valence-band top and 2.05 eV below the conduction-band bottom.", "At a charge of +2, with four unpaired electrons and 81% of the atoms' spin on one Co, it has 5 F at 1.78 to 2.02 Å, where Li had 4 F at 1.87 Å, and lies 0.4 Å off the site, and one F atom has moved 0.8 Å towards the defect's site. At a charge of +1, with three unpaired electrons and 93% of the atoms' spin on one Co, it has 5 F at 1.93 to 2.32 Å, where Li had 4 F at 1.87 Å, and lies 0.3 Å off the site. At a charge of 0, with two unpaired electrons and 93% of the atoms' spin on one Co, it has 4 F at 1.95 to 2.10 Å, where Li had 4 F at 1.87 Å, and lies 0.3 Å off the site.", "Formation energy, not settled: 1.63 eV with the Fermi level in mid-gap (−3.28 eV at the valence-band top and 3.16 eV at the conduction-band bottom), under the conditions of growth that favour the defect most, with chemical potentials, counted from the elements at 0 K, of −2.28 eV for Co and −4.09 eV for Li, in equilibrium with elemental Se, solid LiF from the Materials Project, solid SeF₄ from the Materials Project and solid LiCo₂F₆ (structure by analogy). Where the energy is below zero, the defect would form until it had moved the Fermi level. These energies put the crystal 14 meV per atom above its competing phases of other formulas, which is within the functional's error, so it is taken as level with them, which narrows the chemical potentials' range or fixes them.", "At a charge of 0 the defect can capture a hole from the valence-band top, which frees 5.11 eV. Its luminescence isn't settled, since its levels aren't, so these numbers are only for information. The atoms then move, by 10.0 amu^½ Å in mass-weighted distance, and give 1.24 eV to phonons, so the emission peaks at 3.86 eV. Of that relaxation, 0.56 eV is the correction for the cell's size, mostly for the ions' polarisation beyond it. The motion and its forces are only those within the cell. By the forces that set off that motion, the phonons' mean energy is 51 meV, and so the Huang–Rhys factor is 24. That makes the band 0.59 eV wide at half its height in the cold, and 0.68 eV at 300 K. The two states' parabolas cross 3.0 eV up, which is the classical barrier to capture without light. Any error in HSE06's gap passes into these energies.", "At a charge of +4, +3, +2, +1, 0, −1 and −2 at least one starting structure didn't settle, or rearranged the whole cell, and is left out. Where Co has a partly filled d or f shell, its levels are less sure, since r²SCAN misplaces such a shell.", "These further numbers aren't settled. States at a charge of 0, −1 and −2 aren't counted, since the whole cell rearranged. If they are counted, then by r²SCAN's own states, at +4, +2, +1, 0, −1 and −2, (+1/−1) lies 2.73 eV below the conduction-band bottom, (−1/−2) lies 2.00 eV below the conduction-band bottom and the uncounted state at a charge of 0 misses being stable by 0.10 eV.", "The remaining notes are on the crystal's structure and ground state.", "The crystal's relaxation moved far from the starting structure."]}, "run_times": {"this_property": ["Our DFT code, r²SCAN single point (14 atoms, 48 k-points): 17 s on 4 vCPUs (Intel Xeon).", "Our DFT code, HSE06 single point with band energies (14 atoms, 30 k-points, bands at 4 k-points): 98 s on 16 vCPUs (Intel Xeon).", "Our DFT code, r²SCAN single point with band energies (14 atoms, 128 k-points, bands at 4 k-points): 28 s on 4 vCPUs (Intel Xeon).", "Our DFT code, r²SCAN DFPT Γ-point phonons, permittivity and Born charges with their ground state (14 atoms, 48 k-points, further k-points of its own for the field's response): 36 s on 16 vCPUs (Intel Xeon).", "pydefect, finite-size charge corrections, 32 runs: 2 to 3 s each on 4 vCPUs, summing to 70 s.", "Its runs, timed or not, include those on the perfect crystal, and any on an element, but not those behind its hull of competing phases."]}}